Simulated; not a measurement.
{"material": "V2B3", "structure_type": "space group Cmcm", "space_group": "Cmcm (63)", "method": "Plane-wave PAW DFT, on a perfect, fully ordered crystal. r²SCAN, PBEsol and RPBE each relaxed it at 0 K within its space group, and searched its primitive cell for a lower electronic or magnetic state. Each keeps its own lattice. The main method is r²SCAN, whose lattice and moments any further method takes, with no such search. Spin–orbit coupling is left out unless it's named. Each film or square line is a flawless single crystal at 295 K, with the bulk's bands, and with walls that are assumed to scatter every electron diffusely. Grain boundaries, liners, surface states and confinement are left out, so the narrowest widths only show that model's limit. It's solved in the relaxation-time approximation, in which each state takes the transport time of the nearest patch of the Fermi surface in the bulk's full Boltzmann solution for scattering by phonons. A mean is over 192 evenly spread orientations, as for long grains in series.", "lab_check": "This model passed its lab check on elemental metals' films. With diffuse faces the main method differed from 16 measured rises in resistivity of thin single-crystal films, of 6 elemental metals and nearly all from one laboratory, by 39% on average (12 too low), where our limit for passing is 50%, and gave about half of the one magnet's. It differed from 12 less certain values by a factor of 1.5 on average. An earlier study of this model missed a stricter limit on more films. Lines are unchecked. No compound has a firm check.", "conventional_cell_by_method": {"r²SCAN": {"a_A": 3.0221, "b_A": 18.3334, "c_A": 2.9694}, "PBEsol": {"a_A": 3.0009, "b_A": 18.292, "c_A": 2.9621}, "RPBE": {"a_A": 3.0574, "b_A": 18.5053, "c_A": 2.9958}}, "primitive_cell_in_r²SCAN": {"vectors_A": [[1.5111, -9.1667, 0.0], [1.5111, 9.1667, 0.0], [0.0, 0.0, 2.9694]], "fractional_sites": [["V", 0.9294, 0.0706, 0.25], ["V", 0.0706, 0.9294, 0.75], ["V", 0.2051, 0.7949, 0.25], ["V", 0.7949, 0.2051, 0.75], ["B", 0.6177, 0.3823, 0.25], ["B", 0.3823, 0.6177, 0.75], ["B", 0.5236, 0.4764, 0.25], ["B", 0.4764, 0.5236, 0.75], ["B", 0.331, 0.669, 0.25], ["B", 0.669, 0.331, 0.75]]}, "largest_difference_from_a_fuller_solution_on_the_Cartesian_axes_at_5_to_20_nm_percent": {"r²SCAN": 1.5, "PBEsol": 1.5, "RPBE": 1.1}, "widths_nm": [2, 3, 4, 5, 7, 10, 15, 20, 30, 50], "mean_resistivity_uohm_cm": {"r²SCAN": {"bulk": 13.3, "film": [37.4, 30.1, 26.2, 23.8, 20.8, 18.5, 16.7, 15.8, 14.9, 14.2], "line": [66.0, 48.7, 39.9, 34.6, 28.4, 23.7, 20.1, 18.3, 16.5, 15.1]}, "PBEsol": {"bulk": 11.7, "film": [35.3, 28.2, 24.5, 22.1, 19.2, 17.0, 15.2, 14.2, 13.3, 12.6], "line": [64.2, 47.0, 38.3, 33.0, 26.8, 22.2, 18.5, 16.7, 14.9, 13.6]}, "RPBE": {"bulk": 13.8, "film": [38.3, 30.9, 26.9, 24.4, 21.5, 19.1, 17.3, 16.3, 15.4, 14.7], "line": [67.4, 49.8, 40.9, 35.4, 29.1, 24.4, 20.7, 18.8, 17.1, 15.7]}}, "least_and_most_of_the_orientations_tried_in_r²SCAN_uohm_cm": {"film": {"5 nm": [15.8, 30.3], "10 nm": [13.2, 23.5], "20 nm": [11.7, 19.9]}, "line": {"5 nm": [25.0, 42.8], "10 nm": [17.9, 29.6], "20 nm": [14.0, 22.9]}}, "by_top_face_in_r²SCAN_uohm_cm": {"(001), with the current along [100]": {"film": {"5 nm": 26.9, "10 nm": 19.8, "20 nm": 16.1}, "line": {"5 nm": 35.8, "10 nm": 24.0, "20 nm": 18.1}}, "(001), with the current at right angles to [100]": {"film": {"5 nm": 30.1, "10 nm": 23.4, "20 nm": 19.8}, "line": {"5 nm": 42.7, "10 nm": 29.6, "20 nm": 22.9}}, "(100), with the current along [001]": {"film": {"5 nm": 19.9, "10 nm": 15.2, "20 nm": 12.7}, "line": {"5 nm": 25.8, "10 nm": 18.0, "20 nm": 14.0}}, "(100), with the current at right angles to [001]": {"film": {"5 nm": 30.3, "10 nm": 23.5, "20 nm": 19.9}, "line": {"5 nm": 42.7, "10 nm": 29.6, "20 nm": 22.9}}, "(010), with the current along [001]": {"film": {"5 nm": 15.8, "10 nm": 13.2, "20 nm": 11.7}, "line": {"5 nm": 25.8, "10 nm": 18.0, "20 nm": 14.0}}, "(010), with the current at right angles to [001]": {"film": {"5 nm": 20.4, "10 nm": 16.7, "20 nm": 14.7}, "line": {"5 nm": 35.8, "10 nm": 24.0, "20 nm": 18.1}}, "(110), with the current along [001]": {"film": {"5 nm": 19.8, "10 nm": 15.2, "20 nm": 12.7}, "line": {"5 nm": 25.8, "10 nm": 18.0, "20 nm": 14.0}}, "(110), with the current at right angles to [001]": {"film": {"5 nm": 29.9, "10 nm": 23.3, "20 nm": 19.8}, "line": {"5 nm": 42.5, "10 nm": 29.4, "20 nm": 22.8}}, "(101), with the current along [10-1]": {"film": {"5 nm": 18.5, "10 nm": 15.1, "20 nm": 13.3}, "line": {"5 nm": 25.6, "10 nm": 18.6, "20 nm": 15.0}}, "(101), with the current at right angles to [10-1]": {"film": {"5 nm": 28.7, "10 nm": 22.9, "20 nm": 19.7}, "line": {"5 nm": 42.6, "10 nm": 29.4, "20 nm": 22.8}}, "(011), with the current along [100]": {"film": {"5 nm": 26.7, "10 nm": 19.8, "20 nm": 16.1}, "line": {"5 nm": 35.9, "10 nm": 24.1, "20 nm": 18.1}}, "(011), with the current at right angles to [100]": {"film": {"5 nm": 30.0, "10 nm": 23.2, "20 nm": 19.7}, "line": {"5 nm": 42.8, "10 nm": 29.5, "20 nm": 22.7}}, "(111), with the current along [10-1]": {"film": {"5 nm": 18.5, "10 nm": 15.1, "20 nm": 13.3}, "line": {"5 nm": 25.6, "10 nm": 18.6, "20 nm": 15.0}}, "(111), with the current at right angles to [10-1]": {"film": {"5 nm": 28.7, "10 nm": 22.8, "20 nm": 19.6}, "line": {"5 nm": 42.5, "10 nm": 29.4, "20 nm": 22.7}}}, "mean_resistivity_of_a_10_nm_line": {"range_across_methods_as_percent_of_their_mean": 9.5, "over_copper's_in_the_same_functional": {"r²SCAN": 2.92, "PBEsol": 2.76, "RPBE": 2.81}}, "mean_resistivity_of_a_5_nm_line": {"range_across_methods_as_percent_of_their_mean": 7.2, "over_copper's_in_the_same_functional": {"r²SCAN": 2.38, "PBEsol": 2.3, "RPBE": 2.3}}, "run_times": ["r²SCAN relaxation of the crystal, with a search for lower electronic states, in the DFT code (10 atoms): 405 s on 32 vCPUs (AMD EPYC 9755).", "PBEsol relaxation of the crystal, with a search for lower electronic states, in the DFT code (10 atoms): 147 s on 32 vCPUs (AMD EPYC).", "RPBE relaxation of the crystal, with a search for lower electronic states, in the DFT code (10 atoms): 269 s on 32 vCPUs (AMD EPYC 9755).", "r²SCAN phonons and phonon-limited resistivity, in the DFT code (10 atoms): 588 s on one H100.", "PBEsol phonons and phonon-limited resistivity, in the DFT code (10 atoms): 330 s on one H100.", "RPBE phonons and phonon-limited resistivity, in the DFT code (10 atoms): 17,257 s on 32 vCPUs (Intel Xeon)."]}